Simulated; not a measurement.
{"formula": "CuMg30NiO32", "space_group": "P4/mmm", "property": "effective masses", "method": {"name": "r²SCAN+U without spin–orbit coupling or phonons, as the bare bands' conductivity masses, averaged over each edge's carriers at 300 K", "program": "The DFT code and BoltzTraP2 26.3.1"}, "notes": ["A carrier's mass is the harmonic mean over directions.", "The distance to the next band is the least at one k-point, among the states within 0.1 eV of the edge.", "A density-of-states mass is that of one band with both spins which would hold as many carriers.", "The moments are held in their order, which a real crystal may have lost at 300 K. Another order, even of nearly the same energy, can halve or double a heavy mass.", "Values are capped at 50 mₑ. A heavier mass is only rough, and the interpolation's noise can make it far too light.", "The calculated cell is nearly 32 copies of a smaller one. That folds the bands, so the next band can be the same one, brought from another wavevector.", "These masses can depend strongly on the U, and with the same U two codes differed by a quarter in one of our tests. Real carriers in such a crystal may hop as small polarons, which are left out.", "The remaining notes are on the crystal's structure and ground state.", "r²SCAN binds monovalent Cu in oxides too weakly against divalent Cu and the metal, by about 0.1 eV for each Cu atom in our test against measurement. So it makes Cu₂O unstable against CuO and Cu, though the real one is stable.", "r²SCAN+U can choose the wrong magnetic order, or give one to a crystal that really has none."], "caution": "Some of these results are doubtful; see the notes after them.", "values": {"electron_mass_mₑ": "over 50", "electron_masses_by_direction_mₑ": {"in the ab plane": "over 50", "along c": "over 50"}, "electron_density_of_states_mass_mₑ": 12, "effective_density_of_conduction_states_at_300_K_per_cm3": 1.1e+21, "distance_to_the_next_conduction_band_of_its_spin_eV": 2.68, "distance_to_the_conduction_bottom_of_the_other_spin_eV": 3.21, "hole_mass_mₑ": 2.1, "hole_masses_by_direction_mₑ": {"in the ab plane": 45, "along c": 0.71}, "hole_density_of_states_mass_mₑ": 4.6, "effective_density_of_valence_states_at_300_K_per_cm3": 2.5e+20, "distance_to_the_next_valence_band_of_its_spin_eV": 0.97, "distance_to_the_valence_top_of_the_other_spin_eV": 0.01}, "structure": {"cell": {"a": 8.388, "c": 8.452}, "sites": [["Cu", "1a", 0, 0, 0], ["Mg", "1c", 0.5, 0.5, 0], ["Mg", "1d", 0.5, 0.5, 0.5], ["Mg", "2e", 0, 0.5, 0.5], ["Mg", "2f", 0, 0.5, 0], ["Mg", "4j", 0.2493, 0.2493, 0], ["Mg", "4k", 0.2493, 0.2493, 0.5], ["Mg", "8s", 0.2475, 0, 0.2517], ["Mg", "8t", 0.2496, 0.5, 0.2502], ["Ni", "1b", 0, 0, 0.5], ["O", "2g", 0, 0, 0.2607], ["O", "2h", 0.5, 0.5, 0.2494], ["O", "4i", 0, 0.5, 0.2484], ["O", "4l", 0.2467, 0, 0], ["O", "4m", 0.2537, 0, 0.5], ["O", "4n", 0.2491, 0.5, 0], ["O", "4o", 0.2502, 0.5, 0.5], ["O", "8r", 0.2497, 0.2497, 0.2497]], "relaxed_in": "r²SCAN+U (U = 2.4 eV on Ni)", "starting_structure": "a calculated one from the Materials Project"}, "ground_state": {"method": "r²SCAN+U", "program": "dft", "energy_above_hull_meV_per_atom": 9, "magnetic_order": "ferromagnetic", "kind_of_order_is_decided_in_this_method": false}, "notes_on_the_results": {"notes": ["Electrons: 53 mₑ in the ab plane and 12000 along c, with a harmonic mean of 80. Their density-of-states mass, that of one band with both spins which would hold as many carriers as all their valleys do, is 12.2 mₑ. At the edge's own wavevector, the next band of its spin lies 2.70 eV higher. Among the states within 0.1 eV of the edge, that vertical distance falls to about 2.68 eV. The other spin's edge lies about 3.21 eV higher.", "The gap of these bands, 0.73 eV, is well under HSE06's, 2.88, but HSE06 can overstate the gaps of such compounds, so either may be the nearer.", "The remaining notes are on the crystal's structure and ground state.", "The magnetic order is undecided, since the lowest states are too close to rank with confidence.", "The crystal has moments on Cu, which has no U, and in our tests on such compounds the gap in r²SCAN+U was typically a third of HSE06's."], "on_the_method": {"known_error": "We have no test on magnets or on bands as narrow as its electrons', whose masses depend strongly on the functional and the U, and whose real carriers often hop as small polarons."}}, "run_times": {"this_property": ["r²SCAN+U single point with band energies, 8 runs (64 atoms, 96 k-points, spin-polarised): from 37 s (bands at 18 k-points) to 4.3 min (bands at 160 k-points) on 16 vCPUs, summing to 22 min.", "BoltzTraP2, band interpolation and Boltzmann transport (64 atoms, 3 bands, 360 irreducible k-points): 2 s on 4 vCPUs (Intel Xeon).", "Together these used 5.8 vCPU-hours."]}}